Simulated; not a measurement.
{"formula": "Ti3Co4Sn", "space_group": "P4/mmm", "property": "plasma frequency and Fermi velocity", "method": {"name": "r²SCAN", "program": "The DFT code and BoltzTraP2 26.3.1", "known_error": "In our tests on 28 metals, its plasma frequencies missed the measured ones by 13% in the median and were mostly too high, most of all in the magnets Fe and FeSn, at 1.7 and 2.6 times the measured."}, "notes": ["BoltzTraP2 interpolated the bands from 1152 irreducible k-points. The sums over the Fermi surface are at 300 K, without spin–orbit coupling. The plasma frequency is Drude's, unscreened. All electrons are taken to have one mean free path λ, which isn't calculated. Correlations that make electrons heavier are left out.", "These are the figures of the magnetic order that is given, and can change much with that order.", "The remaining notes are on the crystal's structure and ground state.", "r²SCAN puts the magnetic metals Cr, Fe and Co too low in energy beside many of their compounds, so one that has been made can seem unstable, most of all where that element is among its competing phases.", "r²SCAN can give a metal moments that are too large, or that the real one lacks, and can choose the wrong order."], "structure": {"cell": {"a": 4.252, "c": 6.058}, "sites": [["Ti", "1a", 0, 0, 0], ["Ti", "1b", 0, 0, 0.5], ["Ti", "1c", 0.5, 0.5, 0], ["Co", "4i", 0, 0.5, 0.2357], ["Sn", "1d", 0.5, 0.5, 0.5]], "relaxed_in": "r²SCAN", "starting_structure": "a calculated one from the Alexandria database"}, "values": {"plasma_frequency_eV": 2.77, "rms_fermi_velocity_1e5_m_per_s": 3.18, "resistivity_times_mean_free_path_1e-16_ohm_m2": 21.4, "lowest_plasma_frequency_eV": 2.59, "highest_plasma_frequency_eV": 3.1, "resistivity_times_mean_free_path_along_best_axis_1e-16_ohm_m2": 16.7, "resistivity_times_mean_free_path_along_worst_axis_1e-16_ohm_m2": 25.0, "spin_polarisation_of_current_percent": 93}, "ground_state": {"method": "r²SCAN", "program": "dft", "energy_above_hull_meV_per_atom": 16, "magnetic_order": "ferromagnetic"}, "notes_on_the_results": {"notes": ["The plasma frequency is 2.59 eV in the ab plane and 3.10 along c, with a root mean square of 2.77.", "The resistivity times λ is 25.0 × 10⁻¹⁶ Ω m² in the ab plane and 16.7 along c, with a harmonic mean of 21.4.", "The mean plasma frequency is 2.72 eV for the majority spin and 0.52 eV for the minority spin, which add in squares. In these sums the two spins have 0.38 and 0.02 states per eV and atom, with root-mean-square velocities of 3.18 and 3.02 × 10⁵ m/s. With one relaxation time, the current's spin polarisation is 93%, in favour of the majority spin."]}, "run_times": {"this_property": ["r²SCAN single point with band energies, 8 runs (8 atoms, 768 k-points, spin-polarised): from 10 s (bands at 75 k-points) to 48 s (bands at 320 k-points) on 16 vCPUs, summing to 2.8 min.", "BoltzTraP2, band interpolation and Boltzmann transport, 4 runs (8 atoms, 10 bands): from 3 s (75 irreducible k-points) to 12 s (1,152 irreducible k-points) on 4 vCPUs (AMD EPYC), summing to 22 s.", "Together these used 45 vCPU-minutes."]}}